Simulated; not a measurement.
{"formula": "RbTl(SO4)2", "space_group": "R32", "property": "electric field gradients and quadrupole couplings", "method": {"name": "r²SCAN", "program": "dft", "known_error": "In our tests on 74 crystals, 83 quadrupole couplings of various elements lay typically 10% from the measured ones, and within 25% four times in five, though small ones can be far off."}, "notes": ["The gradients are for atoms at rest. Vzz is the tensor's principal value of largest size. A coupling is the size of eQVzz/h, for the isotope's tabulated quadrupole moment Q (Stone, IAEA, INDC(NDS)-0833, 2021). A site's number counts its element's sites in the structure's order.", "Spin–orbit coupling is left out, which can move the gradients at and beside Tl. In our tests it moved some heavy elements' by next to nothing, and Bi's in Bi₂Se₃ by over half.", "We haven't compared a gradient at Tl with measurement, so the known error doesn't cover it.", "The remaining notes are on the crystal's structure and ground state.", "A real form can lie above another if it is made at high pressure or temperature. DFT can also misrank two forms, as r²SCAN puts rutile above anatase, and hcp Co above bcc.", "The gap in r²SCAN is typically 20 to 30% too narrow, by our tests."], "values": {"sites": {"Rb": {"Vzz_1e21_V_per_m2": 4.33, "asymmetry": 0.0, "Vzz_axis": "along c", "isotope": "87Rb", "quadrupole_coupling_size_MHz": 14.0, "highest_NQR_line_MHz": 6.99}, "Tl": {"Vzz_1e21_V_per_m2": -11.6, "asymmetry": 0.0}, "S": {"Vzz_1e21_V_per_m2": -2.79, "asymmetry": 0.0, "isotope": "33S", "quadrupole_coupling_size_MHz": 4.68, "highest_NQR_line_MHz": 2.34}, "O1": {"Vzz_1e21_V_per_m2": 12.8, "asymmetry": 0.0, "isotope": "17O", "quadrupole_coupling_size_MHz": 7.91, "highest_NQR_line_MHz": 2.37}, "O2": {"Vzz_1e21_V_per_m2": 14.4, "asymmetry": 0.4, "isotope": "17O", "quadrupole_coupling_size_MHz": 8.91, "highest_NQR_line_MHz": 2.6}}}, "structure": {"cell": {"a": 4.903, "c": 25.857}, "sites": [["Rb", "3a", 0, 0, 0], ["Tl", "3b", 0, 0, 0.5], ["S", "6c", 0, 0, 0.2415], ["O", "6c", 0, 0, 0.2976], ["O", "18f", 0.0052, 0.7159, 0.2219]], "relaxed_in": "r²SCAN", "starting_structure": "a calculated one from the Materials Project"}, "ground_state": {"method": "r²SCAN", "program": "dft", "energy_above_hull_meV_per_atom": 13, "magnetic_order": "none"}, "notes_on_the_results": {"notes": ["The remaining notes are on the crystal's structure and ground state.", "The crystal lies 13 meV per atom above another structure of this formula, one from OQMD in space group C2."]}, "run_times": {"this_property": ["r²SCAN single point with electric field gradients (12 atoms, 256 k-points): 11 s on 4 vCPUs (AMD EPYC)."]}}